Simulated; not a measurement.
{"series": "Responses to fields and strains: GaN with 4 In on cation sites, in a cell of 48 formula units, as a film", "what_changes": "the strain", "about": "These values are gathered from the members' own records, and the series may have further members that aren't given here. A pair of members is compared in the methods that have both. The methods disagree on it if two put it in opposite orders, each by more than any stated margin, and it's otherwise too close to tell if one is within that margin. Signs are counted likewise. A percentage is null where the mean size is within the margin. Agreement between methods doesn't show that they're right.", "quantities": [{"quantity": "the wurtzite phase's static permittivity along c", "methods_and_checks": ["DFT, for one domain at 0 K, from structures that the learned potential PET-MAD proposed. Each functional has its own relaxations. Against measurements, the static permittivity of stress-free cells in r²SCAN+rVV10 had errors of +0 to +1% (2 values) in GaN."], "members": [{"member": "-3%", "r²SCAN+rVV10": 10.49, "r²SCAN": 10.6, "PBEsol": 11.15, "LDA": 10.66}, {"member": "-2%", "r²SCAN+rVV10": 10.61, "r²SCAN": 10.72, "PBEsol": 11.28, "LDA": 10.78}, {"member": "-1%", "r²SCAN+rVV10": 10.74, "r²SCAN": 10.84, "PBEsol": 11.42, "LDA": 10.91}, {"member": "0%", "r²SCAN+rVV10": 10.87, "r²SCAN": 10.97, "PBEsol": 11.57, "LDA": 11.05}, {"member": "1%", "r²SCAN+rVV10": 11.01, "r²SCAN": 11.1, "PBEsol": 11.73, "LDA": 11.2}, {"member": "2%", "r²SCAN+rVV10": 11.15, "r²SCAN": 11.23, "PBEsol": 11.91, "LDA": 11.36}, {"member": "3%", "r²SCAN+rVV10": 11.3, "r²SCAN": 11.36, "PBEsol": 12.1, "LDA": 11.53}], "agreement": {"margin": 0.05, "all methods": {"on_each_member's_sign": {"agree": 7, "disagree": 0}, "on_each_pair's_order": {"agree": 21, "disagree": 0}}, "r²SCAN against r²SCAN+rVV10": {"on_each_member's_sign": {"agree": 7, "disagree": 0}, "on_each_pair's_order": {"agree": 21, "disagree": 0}, "mean_difference": 0.0929, "mean_absolute_difference_as_percent_of_the_mean_size": 0.9, "mean_absolute_difference_in_changes_between_members_as_percent_of_their_mean_size": 5.8}, "PBEsol against r²SCAN+rVV10": {"on_each_member's_sign": {"agree": 7, "disagree": 0}, "on_each_pair's_order": {"agree": 21, "disagree": 0}, "mean_difference": 0.713, "mean_absolute_difference_as_percent_of_the_mean_size": 6.6, "mean_absolute_difference_in_changes_between_members_as_percent_of_their_mean_size": 16.9}, "LDA against r²SCAN+rVV10": {"on_each_member's_sign": {"agree": 7, "disagree": 0}, "on_each_pair's_order": {"agree": 21, "disagree": 0}, "mean_difference": 0.189, "mean_absolute_difference_as_percent_of_the_mean_size": 1.7, "mean_absolute_difference_in_changes_between_members_as_percent_of_their_mean_size": 7.4}}}, {"quantity": "the wurtzite phase's e33, in C/m²", "methods_and_checks": ["DFT, for one domain at 0 K, from structures that the learned potential PET-MAD proposed. Each functional has its own relaxations. This quantity wasn't checked against measurements in GaN."], "members": [{"member": "-3%", "r²SCAN+rVV10": 0.53, "r²SCAN": 0.46, "PBEsol": 0.48, "LDA": 0.55}, {"member": "-2%", "r²SCAN+rVV10": 0.63, "r²SCAN": 0.56, "PBEsol": 0.58, "LDA": 0.65}, {"member": "-1%", "r²SCAN+rVV10": 0.73, "r²SCAN": 0.67, "PBEsol": 0.68, "LDA": 0.75}, {"member": "0%", "r²SCAN+rVV10": 0.85, "r²SCAN": 0.78, "PBEsol": 0.79, "LDA": 0.86}, {"member": "1%", "r²SCAN+rVV10": 0.96, "r²SCAN": 0.9, "PBEsol": 0.91, "LDA": 0.97}, {"member": "2%", "r²SCAN+rVV10": 1.09, "r²SCAN": 1.02, "PBEsol": 1.03, "LDA": 1.09}, {"member": "3%", "r²SCAN+rVV10": 1.22, "r²SCAN": 1.15, "PBEsol": 1.17, "LDA": 1.22}], "agreement": {"margin": 0.015, "all methods": {"on_each_member's_sign": {"agree": 7, "disagree": 0}, "on_each_pair's_order": {"agree": 21, "disagree": 0}}, "r²SCAN against r²SCAN+rVV10": {"on_each_member's_sign": {"agree": 7, "disagree": 0}, "on_each_pair's_order": {"agree": 21, "disagree": 0}, "mean_difference": -0.0671, "mean_absolute_difference_as_percent_of_the_mean_size": 7.8, "mean_absolute_difference_in_changes_between_members_as_percent_of_their_mean_size": 1.6}, "PBEsol against r²SCAN+rVV10": {"on_each_member's_sign": {"agree": 7, "disagree": 0}, "on_each_pair's_order": {"agree": 21, "disagree": 0}, "mean_difference": -0.0529, "mean_absolute_difference_as_percent_of_the_mean_size": 6.2, "mean_absolute_difference_in_changes_between_members_as_percent_of_their_mean_size": 1.6}, "LDA against r²SCAN+rVV10": {"on_each_member's_sign": {"agree": 7, "disagree": 0}, "on_each_pair's_order": {"agree": 21, "disagree": 0}, "mean_difference": 0.0114, "mean_absolute_difference_as_percent_of_the_mean_size": 1.3, "mean_absolute_difference_in_changes_between_members_as_percent_of_their_mean_size": 3.4}}}, {"quantity": "the wurtzite phase's d33 with its plane clamped, in pm/V", "methods_and_checks": ["DFT, for one domain at 0 K, from structures that the learned potential PET-MAD proposed. Each functional has its own relaxations. This quantity wasn't checked against measurements in GaN."], "members": [{"member": "-3%", "r²SCAN+rVV10": 1.17, "r²SCAN": 1.04, "PBEsol": 1.13, "LDA": 1.22}, {"member": "-2%", "r²SCAN+rVV10": 1.47, "r²SCAN": 1.34, "PBEsol": 1.44, "LDA": 1.5}, {"member": "-1%", "r²SCAN+rVV10": 1.82, "r²SCAN": 1.68, "PBEsol": 1.79, "LDA": 1.83}, {"member": "0%", "r²SCAN+rVV10": 2.21, "r²SCAN": 2.06, "PBEsol": 2.19, "LDA": 2.21}, {"member": "1%", "r²SCAN+rVV10": 2.67, "r²SCAN": 2.52, "PBEsol": 2.66, "LDA": 2.65}, {"member": "2%", "r²SCAN+rVV10": 3.19, "r²SCAN": 3.03, "PBEsol": 3.2, "LDA": 3.16}, {"member": "3%", "r²SCAN+rVV10": 3.79, "r²SCAN": 3.62, "PBEsol": 3.82, "LDA": 3.74}], "agreement": {"margin": 0.05, "all methods": {"on_each_member's_sign": {"agree": 7, "disagree": 0}, "on_each_pair's_order": {"agree": 21, "disagree": 0}}, "r²SCAN against r²SCAN+rVV10": {"on_each_member's_sign": {"agree": 7, "disagree": 0}, "on_each_pair's_order": {"agree": 21, "disagree": 0}, "mean_difference": -0.147, "mean_absolute_difference_as_percent_of_the_mean_size": 6.3, "mean_absolute_difference_in_changes_between_members_as_percent_of_their_mean_size": 1.6}, "PBEsol against r²SCAN+rVV10": {"on_each_member's_sign": {"agree": 7, "disagree": 0}, "on_each_pair's_order": {"agree": 21, "disagree": 0}, "mean_difference": -0.0129, "mean_absolute_difference_as_percent_of_the_mean_size": 1.0, "mean_absolute_difference_in_changes_between_members_as_percent_of_their_mean_size": 2.6}, "LDA against r²SCAN+rVV10": {"on_each_member's_sign": {"agree": 7, "disagree": 0}, "on_each_pair's_order": {"agree": 21, "disagree": 0}, "mean_difference": -0.00143, "mean_absolute_difference_as_percent_of_the_mean_size": 1.2, "mean_absolute_difference_in_changes_between_members_as_percent_of_their_mean_size": 3.7}}}, {"quantity": "the wurtzite phase's thickness coupling kt², in %", "methods_and_checks": ["DFT, for one domain at 0 K, from structures that the learned potential PET-MAD proposed. Each functional has its own relaxations. This quantity wasn't checked against measurements in GaN."], "members": [{"member": "-3%", "r²SCAN+rVV10": 0.7, "r²SCAN": 0.5, "PBEsol": 0.6, "LDA": 0.7}, {"member": "-2%", "r²SCAN+rVV10": 1.0, "r²SCAN": 0.8, "PBEsol": 0.8, "LDA": 1.0}, {"member": "-1%", "r²SCAN+rVV10": 1.4, "r²SCAN": 1.2, "PBEsol": 1.2, "LDA": 1.4}, {"member": "0%", "r²SCAN+rVV10": 1.9, "r²SCAN": 1.6, "PBEsol": 1.7, "LDA": 1.9}, {"member": "1%", "r²SCAN+rVV10": 2.6, "r²SCAN": 2.3, "PBEsol": 2.3, "LDA": 2.5}, {"member": "2%", "r²SCAN+rVV10": 3.4, "r²SCAN": 3.0, "PBEsol": 3.0, "LDA": 3.3}, {"member": "3%", "r²SCAN+rVV10": 4.4, "r²SCAN": 4.0, "PBEsol": 4.0, "LDA": 4.3}], "agreement": {"margin": 0.15, "all methods": {"on_each_member's_sign": {"agree": 7, "disagree": 0}, "on_each_pair's_order": {"agree": 21, "disagree": 0}}, "r²SCAN against r²SCAN+rVV10": {"on_each_member's_sign": {"agree": 7, "disagree": 0}, "on_each_pair's_order": {"agree": 21, "disagree": 0}, "mean_difference": -0.286, "mean_absolute_difference_as_percent_of_the_mean_size": 13.0, "mean_absolute_difference_in_changes_between_members_as_percent_of_their_mean_size": 6.4}, "PBEsol against r²SCAN+rVV10": {"on_each_member's_sign": {"agree": 7, "disagree": 0}, "on_each_pair's_order": {"agree": 21, "disagree": 0}, "mean_difference": -0.257, "mean_absolute_difference_as_percent_of_the_mean_size": 11.7, "mean_absolute_difference_in_changes_between_members_as_percent_of_their_mean_size": 8.2}, "LDA against r²SCAN+rVV10": {"on_each_member's_sign": {"agree": 7, "disagree": 0}, "on_each_pair's_order": {"agree": 21, "disagree": 0}, "mean_difference": -0.0429, "mean_absolute_difference_as_percent_of_the_mean_size": 1.9, "mean_absolute_difference_in_changes_between_members_as_percent_of_their_mean_size": 3.5}}}, {"quantity": "the wurtzite phase's C33, in GPa", "methods_and_checks": ["DFT, for one domain at 0 K, from structures that the learned potential PET-MAD proposed. Each functional has its own relaxations. Against measurements, the stiffness of stress-free cells in r²SCAN+rVV10 had errors of −2 to +5% (5 values) in GaN."], "members": [{"member": "-3%", "r²SCAN+rVV10": 449.0, "r²SCAN": 443.0, "PBEsol": 425.0, "LDA": 456.0}, {"member": "-2%", "r²SCAN+rVV10": 426.0, "r²SCAN": 420.0, "PBEsol": 403.0, "LDA": 432.0}, {"member": "-1%", "r²SCAN+rVV10": 403.0, "r²SCAN": 398.0, "PBEsol": 382.0, "LDA": 409.0}, {"member": "0%", "r²SCAN+rVV10": 382.0, "r²SCAN": 377.0, "PBEsol": 362.0, "LDA": 388.0}, {"member": "1%", "r²SCAN+rVV10": 361.0, "r²SCAN": 357.0, "PBEsol": 343.0, "LDA": 367.0}, {"member": "2%", "r²SCAN+rVV10": 342.0, "r²SCAN": 338.0, "PBEsol": 324.0, "LDA": 347.0}, {"member": "3%", "r²SCAN+rVV10": 322.0, "r²SCAN": 319.0, "PBEsol": 305.0, "LDA": 327.0}], "agreement": {"margin": 1.5, "all methods": {"on_each_member's_sign": {"agree": 7, "disagree": 0}, "on_each_pair's_order": {"agree": 21, "disagree": 0}}, "r²SCAN against r²SCAN+rVV10": {"on_each_member's_sign": {"agree": 7, "disagree": 0}, "on_each_pair's_order": {"agree": 21, "disagree": 0}, "mean_difference": -4.71, "mean_absolute_difference_as_percent_of_the_mean_size": 1.2, "mean_absolute_difference_in_changes_between_members_as_percent_of_their_mean_size": 2.4}, "PBEsol against r²SCAN+rVV10": {"on_each_member's_sign": {"agree": 7, "disagree": 0}, "on_each_pair's_order": {"agree": 21, "disagree": 0}, "mean_difference": -20.1, "mean_absolute_difference_as_percent_of_the_mean_size": 5.3, "mean_absolute_difference_in_changes_between_members_as_percent_of_their_mean_size": 5.8}, "LDA against r²SCAN+rVV10": {"on_each_member's_sign": {"agree": 7, "disagree": 0}, "on_each_pair's_order": {"agree": 21, "disagree": 0}, "mean_difference": 5.86, "mean_absolute_difference_as_percent_of_the_mean_size": 1.5, "mean_absolute_difference_in_changes_between_members_as_percent_of_their_mean_size": 1.4}}}]}